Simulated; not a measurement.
{"formula": "YSeF", "space_group": "P2_1/m", "property": "electric field gradients and quadrupole couplings", "method": {"name": "r²SCAN", "program": "dft", "known_error": "In our tests on 74 crystals, 83 quadrupole couplings of various elements lay typically 10% from the measured ones, and within 25% four times in five, though small ones can be far off."}, "notes": ["The gradients are for atoms at rest. Vzz is the tensor's principal value of largest size. A site's number counts its element's sites in the structure's order.", "The remaining notes are on the crystal's structure and ground state.", "The gap in r²SCAN is typically 20 to 30% too narrow, by our tests."], "caution": "Some of these results are doubtful; see the notes after them.", "structure": {"cell": {"a": 9.982, "b": 4.086, "c": 13.033, "beta": 104.73}, "sites": [["Y", "2e", 0.0389, 0.25, 0.3799], ["Y", "2e", 0.377, 0.25, 0.8864], ["Y", "2e", 0.5443, 0.25, 0.3726], ["Y", "2e", 0.8831, 0.25, 0.8609], ["Se", "2e", 0.1602, 0.25, 0.9885], ["Se", "2e", 0.3289, 0.25, 0.4819], ["Se", "2e", 0.5868, 0.25, 0.7708], ["Se", "2e", 0.7579, 0.25, 0.2642], ["F", "2e", 0.0859, 0.25, 0.2062], ["F", "2e", 0.5503, 0.25, 0.0444], ["F", "2e", 0.9128, 0.25, 0.6935], ["F", "2e", 1.0189, 0.25, 0.5501]], "relaxed_in": "r²SCAN", "starting_structure": "a calculated one from the Materials Project"}, "values": {"sites": {"Y1": {"Vzz_1e21_V_per_m2": 2.93, "asymmetry": 0.19}, "Y2": {"Vzz_1e21_V_per_m2": -2.74, "asymmetry": 0.52}, "Y3": {"Vzz_1e21_V_per_m2": -0.53, "asymmetry": 0.79}, "Y4": {"Vzz_1e21_V_per_m2": 4.22, "asymmetry": 0.31}, "Se1": {"Vzz_1e21_V_per_m2": 1.22, "asymmetry": 0.73}, "Se2": {"Vzz_1e21_V_per_m2": 3.04, "asymmetry": 0.08}, "Se3": {"Vzz_1e21_V_per_m2": 3.16, "asymmetry": 0.33}, "Se4": {"Vzz_1e21_V_per_m2": 2.19, "asymmetry": 0.87}, "F1": {"Vzz_1e21_V_per_m2": -2.1, "asymmetry": 0.07, "Vzz_axis": "at 89° to its shortest bond (to Y)"}, "F2": {"Vzz_1e21_V_per_m2": -2.11, "asymmetry": 0.09, "Vzz_axis": "at 90° to its shortest bond (to Y)"}, "F3": {"Vzz_1e21_V_per_m2": -1.88, "asymmetry": 0.34, "Vzz_axis": "at 87° to its shortest bond (to Y)"}, "F4": {"Vzz_1e21_V_per_m2": -2.04, "asymmetry": 0.03, "Vzz_axis": "at 81° to its shortest bond (to Y)"}}}, "ground_state": {"method": "r²SCAN", "program": "dft", "energy_above_hull_meV_per_atom": 12, "magnetic_order": "none"}, "notes_on_the_results": {"notes": ["By Löwdin's projections, F1's p orbital along the axis of Vzz holds 1.90 electrons, and the two across it 1.86 each on average; F2's p orbital along the axis of Vzz holds 1.90 electrons, and the two across it 1.86 each on average; F4's p orbital along the axis of Vzz holds 1.90 electrons, and the two across it 1.86 each on average. These counts move charge from anions to cations, so they compare only between sites with like neighbours, and to about 0.03 electron. In our tests an imbalance of under 0.2 electron followed the gradient poorly.", "Where the asymmetry is near 1, Vzz's sign and axis say little."]}, "run_times": {"this_property": ["r²SCAN single point with electric field gradients (24 atoms, 72 k-points): 13 s on 16 vCPUs (AMD EPYC).", "r²SCAN single point (24 atoms, 72 k-points): 22 s on 16 vCPUs (AMD EPYC).", "Together these used 9.3 vCPU-minutes."]}}